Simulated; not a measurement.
{"formula": "HfGe2O6", "space_group": "C2/c", "property": "point defect", "of": {"defect": "interstitial Ge"}, "method": {"name": "r²SCAN supercell at one k-point, searched from several starting structures in PBEsol, corrected for its size, and set against HSE06's band edges", "program": "VASP 6.6.1, with our DFT code for the band edges and the permittivity, and pydefect 0.10.1 for the correction", "known_error": "This sort of defect wasn't checked systematically, but donors' levels deeper than 0.1 eV were 0.4 eV from measured ones on average, and anion vacancies' 0.6 eV; formation energies were 0.5 eV off for Schottky and Frenkel pairs, nearly all in halides, and a like calculation of neutral oxygen vacancies was 0.8 eV off."}, "notes": ["Charges from +4 to 0 were calculated, in a supercell of 72 atoms whose images lie 10.2 Å apart. There, at one mean-value k-point, away from Γ, VASP relaxed 19 defect structures with PBEsol, and then, with r²SCAN, the best at each charge that the defect held. A relaxation stops, often at its first step in the second functional, once it is predicted to gain under 4 meV more in the first or 8 meV in the second, and that gain is counted. One that runs out of steps may have up to 50 meV left. The size correction (after Kumagai and Oba) uses a static permittivity of 7.5 to 9.1 by axis.", "Only its likeliest places were calculated, so a lower one may have been missed. Only the nearest neighbours are listed, so longer bonds may be left out.", "The remaining notes are on the crystal's structure and ground state.", "The gap in r²SCAN is typically 20 to 30% too narrow, by our tests."], "caution": "Some of these results are doubtful; see the notes after them.", "structure": {"cell": {"a": 10.187, "b": 9.296, "c": 5.649, "beta": 109.46}, "sites": [["Hf", "4e", 0, 0.107, 0.25], ["Ge", "8f", 0.2012, 0.417, 0.2505], ["O", "8f", 0.1147, 0.0627, 0.6298], ["O", "8f", 0.134, 0.4913, 0.953], ["O", "8f", 0.1456, 0.2405, 0.2303]], "relaxed_in": "r²SCAN", "starting_structure": "a calculated one from the Alexandria database"}, "values": {"stable_charges": null, "transition_levels": null, "formation_energy_with_fermi_level_at_valence_band_top_eV": null, "formation_energy_with_fermi_level_in_mid_gap_eV": null}, "ground_state": {"method": "r²SCAN", "program": "our DFT code", "energy_above_hull_meV_per_atom": 63, "magnetic_order": "none"}, "notes_on_the_results": {"notes": ["The band edges are HSE06's, by our DFT code, 6.0 eV apart. Aligned by the mean electrostatic potential, HSE06's valence-band top lies 0.82 eV below r²SCAN's, and its conduction-band bottom 0.38 eV above r²SCAN's, whose gap is 4.76 eV with the supercell's settings. These values leave out spin–orbit coupling, which hardly changes the ground state's gap. Unless it is said below, a deep level stays put while those edges move, so its depth changes by that edge's shift.", "The defect's levels aren't settled, since at a charge of +4 and +3 the whole cell rearranged. Started from the same rearrangement, the perfect supercell gains nothing that matters in PBEsol, so the rearrangement is the defect's own, and reaches too far for this cell.", "The study goes on without counting those runs of the defect, so none of the numbers below is settled. As the Fermi level rises through the gap, the defect's charge goes from +4 to +2, then 0. (+4/+2) lies 1.31 eV above the valence-band top and 4.66 eV below the conduction-band bottom. It takes more than one electron at once (negative U), and there the charge +3 lies 0.54 eV higher. (+2/0) lies 3.65 eV above the valence-band top and 2.32 eV below the conduction-band bottom. It takes more than one electron at once (negative U), and there the charge +1 lies 0.59 eV higher.", "At a charge of +2, it has 3 O at 2.03 to 2.06 Å. At a charge of +4, it has 5 O at 1.85 to 1.98 Å, and 2 O atoms have moved 0.9 to 1.1 Å towards it. At a charge of 0, it has 2 O at 1.81 to 1.94 Å, and one Ge atom has moved 1.5 Å away from it.", "Formation energy, not settled: 0.19 eV with the Fermi level in mid-gap (−8.39 eV at the valence-band top and 1.52 eV at the conduction-band bottom), under the conditions of growth that favour the defect most, with a chemical potential, counted from the element at 0 K, of 0.00 eV for Ge, in equilibrium with elemental Ge. Under the conditions that favour it least, it costs 3.25 eV more. Where the energy is below zero, the defect would form until it had moved the Fermi level. These energies put the crystal 63 meV per atom above its competing phases of other formulas, so it is taken as level with them, which narrows the chemical potentials' range or fixes them.", "At a charge of +4, +3, +2 and 0 at least one starting structure didn't settle, or rearranged the whole cell, and is left out. No run was made at a negative charge, since the search stops where PBEsol shows no level of the defect's own for more electrons, so such a state isn't ruled out.", "These further numbers aren't settled. States at a charge of +4 and +3 aren't counted, since the whole cell rearranged. If they are counted, then by r²SCAN's own states, at +4, +3, +2, +1 and 0, (+4/+2) lies 1.50 eV above the valence-band top, and the uncounted state at a charge of +3 misses being stable by 0.26 eV."]}, "run_times": {"this_property": ["Our DFT code, r²SCAN single point (18 atoms, 36 k-points): 16 s on 4 vCPUs (Intel Xeon Platinum 8259CL).", "Our DFT code, HSE06 single point (18 atoms, 24 k-points): 44 s on 16 vCPUs (AMD EPYC).", "Our DFT code, r²SCAN single point with band energies (18 atoms, 75 k-points, bands at 4 k-points): 16 s on 4 vCPUs (AMD EPYC).", "Our DFT code, r²SCAN DFPT Γ-point phonons, permittivity and Born charges with their ground state (18 atoms, 36 k-points, further k-points of its own for the field's response): 46 s on 16 vCPUs (AMD EPYC).", "pydefect, finite-size charge corrections, 20 runs: 2 to 4 s each on 4 vCPUs (AMD EPYC), summing to 57 s.", "Its runs, timed or not, include those on the perfect crystal, and any on an element, but not those behind its hull of competing phases."]}}